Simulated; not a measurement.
{"formula": "La6Sb3As2P", "space_group": "C2/m", "property": "Bader charges", "method": {"name": "r²SCAN+rVV10, with Bader's analysis of the density", "program": "our DFT code", "known_error": "In our tests on over 100 crystals, our DFT code's and VASP's mean charges of an element differed by 0.01 e in the median, and by about 0.3 e at most, in perchlorates, where our DFT code's match a calculation with all the electrons."}, "notes": ["A Bader charge is not an oxidation state: in a salt it's usually smaller, and in an alloy it also counts how the atoms share the space.", "Our own script averages the atoms' charges, and gives any maximum of the density on a bond between two like atoms of a non-metal or metalloid to those atoms.", "Electrons between the atoms, as in an electride, count as an atom's unless the density has a maximum there.", "The values leave out spin–orbit coupling."], "values": {"mean_charges_e": {"La": 1.64, "Sb": -1.56, "As": -1.69, "P": -1.76}, "mean_basin_volumes_Å3": {"La": 23.7, "Sb": 43.3, "As": 36.8, "P": 35.2}}, "structure": {"cell": {"a": 19.544, "b": 4.465, "c": 8.976, "beta": 103.67}, "sites": [["La", "4i", 0.1616, 0, 0.5904], ["La", "4i", 0.1698, 0, 0.0753], ["La", "4i", 0.4972, 0, 0.2621], ["Sb", "2a", 0, 0, 0], ["Sb", "4i", 0.3327, 0, 0.6661], ["As", "4i", 0.3338, 0, 0.1672], ["P", "2c", 0, 0, 0.5]], "relaxed_in": "r²SCAN+rVV10", "starting_structure": "a calculated one from the Alexandria database"}, "ground_state": {"method": "r²SCAN+rVV10", "program": "our DFT code", "energy_above_hull_meV_per_atom": 22, "magnetic_order": "none"}, "run_times": {"this_property": ["Our DFT code, r²SCAN+rVV10 single point with Bader charges (12 atoms, 270 k-points): 25 s on 16 vCPUs (AMD EPYC)."]}}